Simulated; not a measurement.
{"formula": "C5H5ClN2", "space_group": "P2_1/c", "property": "Bader charges", "method": {"name": "r²SCAN+rVV10, with Bader's analysis of the density", "program": "our DFT code", "known_error": "In our tests on over 100 crystals, our DFT code's and VASP's mean charges of an element differed by 0.01 e in the median, and by about 0.3 e at most, in perchlorates, where our DFT code's match a calculation with all the electrons."}, "notes": ["Sites are numbered by element in the order of the structure's list, and are given only where an element's atoms differ by 0.05 e or more.", "A Bader charge is not an oxidation state: in a salt it's usually smaller, and in an alloy it also counts how the atoms share the space.", "Our own script averages the atoms' charges, and gives any maximum of the density on a bond between two like atoms of a non-metal or metalloid to those atoms.", "The remaining notes are on the crystal's structure and ground state.", "In a crystal of molecules, the gap in r²SCAN+rVV10 was typically 35 to 45% narrower than by G₀W₀ in our tests."], "caution": "The crystal's structure or ground state is in some doubt; see the notes after the results.", "values": {"mean_charges_e": {"C": 0.35, "H": 0.23, "N": -1.31, "Cl": -0.26}, "charges_of_unlike_sites_e": {"C1": 0.53, "C2": -0.03, "C3": -0.03, "C4": 0.55, "C5": 0.73, "H1": 0.08, "H2": 0.07, "H3": 0.07, "H4": 0.49, "H5": 0.44, "N1": -1.34, "N2": -1.29}, "mean_basin_volumes_Å3": {"C": 9.8, "H": 5.3, "N": 16.4, "Cl": 29.6}}, "structure": {"cell": {"a": 6.52, "b": 7.435, "c": 11.988, "beta": 107.66}, "sites": [["C", "4e", 0.0185, 0.1279, 0.2549], ["C", "4e", 0.065, 0.6406, 0.366], ["C", "4e", 0.057, 0.2207, 0.0713], ["C", "4e", 0.2629, 0.2116, 0.6294], ["C", "4e", 0.3272, 0.2309, 0.7521], ["H", "4e", -0.0029, 0.2315, 0.9767], ["H", "4e", 0.0703, 0.5656, 0.1923], ["H", "4e", 0.2235, 0.5872, 0.4105], ["H", "4e", 0.3454, 0.1512, 0.4829], ["H", "4e", 0.5425, 0.1078, 0.6145], ["N", "4e", 0.2135, 0.1925, 0.3124], ["N", "4e", 0.386, 0.1297, 0.5711], ["Cl", "4e", 0.4207, 0.6478, 0.6681]], "relaxed_in": "r²SCAN+rVV10", "starting_structure": "a measured one from the Crystallography Open Database"}, "ground_state": {"method": "r²SCAN+rVV10", "program": "our DFT code", "energy_above_hull_meV_per_atom": 284, "magnetic_order": "none"}, "notes_on_the_results": {"notes": ["The remaining notes are on the crystal's structure and ground state.", "Its volume ends 8% smaller and its cell's b ends 7% shorter than in the measured structure from which it began. The calculation leaves out thermal and zero-point expansion.", "Another structure of this formula, a measured one (COD 2230214) in space group P2_1/c too, made of separate C₅H₅N₂Cl molecules whose atoms are bonded differently, lies 8 meV per atom below the crystal."]}, "run_times": {"this_property": ["Our DFT code, r²SCAN+rVV10 single point with Bader charges (52 atoms, 72 k-points): 20 s on 16 vCPUs (Intel Xeon)."]}}